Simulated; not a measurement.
{"formula": "BaAlSn", "space_group": "Pnma", "property": "Mössbauer parameters", "of": {"nucleus": "119Sn"}, "method": {"name": "r²SCAN", "program": "dft", "known_error": "In our tests its isomer shifts missed 27 measured ones by 0.12 mm/s on average, and its splittings were typically a quarter off, and too large for tin(II)."}, "notes": ["The parameters are for atoms at rest. Velocities are for the γ ray of 23.87 keV. The splitting has the sign of eQVzz, for the excited level's tabulated quadrupole moment Q of −132 mb (Stone, IAEA, INDC(NDS)-0833, 2021).", "The isomer shift is against CaSnO₃ or SnO₂, from the density at the nucleus by a straight line that is fitted to the measured shifts of 27 sites. How well it ranks similar crystals hasn't been tested.", "Spin–orbit coupling is left out, which can move the gradients at and beside Sn. In our tests it moved some heavy elements' by next to nothing, and Bi's in Bi₂Se₃ by over half."], "structure": {"cell": {"a": 8.094, "b": 4.558, "c": 10.423}, "sites": [["Ba", "4c", 0.0132, 0.25, 0.1964], ["Al", "4c", 0.1316, 0.25, 0.561], ["Sn", "4c", 0.2836, 0.25, 0.9259]], "relaxed_in": "r²SCAN", "starting_structure": "a calculated one from the Alexandria database"}, "values": {"sites": {"Sn": {"isomer_shift_mm_per_s": 2.0, "quadrupole_splitting_mm_per_s": -0.83, "Vzz_1e21_V_per_m2": 9.77, "asymmetry": 0.35, "Vzz_axis": "along c"}}}, "ground_state": {"method": "r²SCAN", "program": "dft", "energy_above_hull_meV_per_atom": 64, "magnetic_order": "none"}, "notes_on_the_results": {"notes": ["By Löwdin's projections, Sn's valence shell holds 1.31 s and 2.94 p electrons, of which the p orbital along the axis of Vzz holds 0.94 electrons, and the two across it 1.00 each on average. These counts move charge from anions to cations, so they compare only between sites with like neighbours, and to about 0.03 electron. In our tests an imbalance of under 0.2 electron followed the gradient poorly. In a few test crystals an s electron was worth about +3.6 mm/s of shift, and a p electron −0.4.", "The remaining notes are on the crystal's structure and ground state.", "Another structure of this formula, one from Alexandria in space group P6_3/mmc, lies 55 meV per atom below the crystal."]}, "run_times": {"this_property": ["r²SCAN single point with electric field gradients, 2 runs (12 atoms): 8 s (240 k-points) and 19 s (504 k-points) on 16 vCPUs (Intel Xeon).", "r²SCAN single point (12 atoms, 240 k-points): 16 s on 16 vCPUs (Intel Xeon).", "Together these used 11 vCPU-minutes."]}}